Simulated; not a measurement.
{"formula": "BaLa2Pt9", "space_group": "R-3m", "property": "plasma frequency and Fermi velocity", "method": {"name": "r²SCAN", "program": "The DFT code and BoltzTraP2 26.3.1", "known_error": "In our tests on 28 metals, its plasma frequencies missed the measured ones by 13% in the median and were mostly too high, most of all in the magnets Fe and FeSn, at 1.7 and 2.6 times the measured."}, "notes": ["BoltzTraP2 interpolated the bands from 663 irreducible k-points. The sums over the Fermi surface are at 300 K, without spin–orbit coupling. The plasma frequency is Drude's, unscreened. All electrons are taken to have one mean free path λ, which isn't calculated. Correlations that make electrons heavier are left out."], "values": {"plasma_frequency_eV": 3.07, "rms_fermi_velocity_1e5_m_per_s": 3.29, "resistivity_times_mean_free_path_1e-16_ohm_m2": 18.3, "lowest_plasma_frequency_eV": 2.28, "highest_plasma_frequency_eV": 3.4, "resistivity_times_mean_free_path_along_best_axis_1e-16_ohm_m2": 15.0, "resistivity_times_mean_free_path_along_worst_axis_1e-16_ohm_m2": 32.7}, "structure": {"cell": {"a": 5.545, "c": 26.581}, "sites": [["Ba", "3a", 0, 0, 0], ["La", "6c", 0, 0, 0.1386], ["Pt", "3b", 0, 0, 0.5], ["Pt", "6c", 0, 0, 0.3318], ["Pt", "18h", 0.1649, 0.8351, 0.2488]], "relaxed_in": "r²SCAN", "starting_structure": "a calculated one from the Alexandria database"}, "ground_state": {"method": "r²SCAN", "program": "dft", "energy_above_hull_meV_per_atom": 25, "magnetic_order": "none"}, "notes_on_the_results": {"notes": ["The plasma frequency is 3.40 eV in the ab plane and 2.28 along c, with a root mean square of 3.07. On their own k-mesh, these sums have 0.66 states per eV and atom at the Fermi level.", "The resistivity times λ is 15.0 × 10⁻¹⁶ Ω m² in the ab plane and 32.7 along c, with a harmonic mean of 18.3."]}, "run_times": {"this_property": ["r²SCAN single point with band energies (12 atoms, 196 k-points, bands at 42 k-points): 20 s on 4 vCPUs (Intel Xeon).", "r²SCAN single point with band energies, 6 runs (12 atoms, 196 k-points): from 11 s (bands at 98 k-points) to 28 s (bands at 320 k-points) on 16 vCPUs, summing to 2.2 min.", "BoltzTraP2, band interpolation and Boltzmann transport, 4 runs (12 atoms, 9 bands): from 2 s (98 irreducible k-points) to 4 s (663 irreducible k-points) on 4 vCPUs (AMD EPYC), summing to 12 s.", "Together these used 37 vCPU-minutes."]}}